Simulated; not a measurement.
{"formula": "SrBAsO5", "space_group": "P3_121", "property": "spin–orbit splittings at the band edges", "method": {"name": "r²SCAN with spin–orbit coupling", "program": "dft", "known_error": "In our tests on 11 semiconductors with no atom heavier than tellurium, r²SCAN's split-off energies were typically 5% under the measured ones (in Carrier and Wei, arXiv:cond-mat/0403409), while its gaps are usually too narrow, and its spin splittings have had only one test against measurement (Sakano et al., arXiv:1205.3005)."}, "notes": ["The bands, and so the gap, were made self-consistent with spin–orbit coupling, with no atom moved.", "The remaining notes are on the crystal's structure and ground state.", "The gap in r²SCAN is typically 20 to 30% too narrow, by our tests."], "structure": {"cell": {"a": 7.049, "c": 6.962}, "sites": [["Sr", "3a", 0.3934, 0, "1/3"], ["B", "3a", 0.8988, 0, "1/3"], ["As", "3b", 0.4105, 0, "5/6"], ["O", "3b", 0.9686, 0, "5/6"], ["O", "6c", 0.1452, 0.6, 0.3283], ["O", "6c", 0.1529, 0.337, 0.0235]], "relaxed_in": "r²SCAN", "starting_structure": "a guess, made by putting other elements into another crystal's structure, and relaxing or resizing it with learned potentials"}, "values": {"r²SCAN_gap_without_the_coupling_eV": 4.27, "r²SCAN_gap_with_the_coupling_eV": 4.27, "valence_top_at": "Γ", "conduction_bottom_at": "Γ", "valence_spin_splitting_meV": 0, "valence_spin_splitting_coefficient_α_eV_Å": "under 0.05", "conduction_spin_splitting_meV": 0, "conduction_spin_splitting_coefficient_α_eV_Å": "under 0.05"}, "ground_state": {"method": "r²SCAN", "program": "dft", "energy_above_hull_meV_per_atom": 0, "magnetic_order": "none"}, "notes_on_the_results": {"notes": ["Without the coupling, neither edge is a threefold level that lies clear of the other bands, so no split-off energy is given.", "Spins at the valence edge: the band's two branches lie within 1 meV of each other. Near Γ they have no splitting that is linear in k, or one with a coefficient under 0.05 eV Å.", "Spins at the conduction edge: the band's two branches lie within 1 meV of each other. Near Γ they have no splitting that is linear in k, or one with a coefficient under 0.05 eV Å."]}, "run_times": {"this_property": ["r²SCAN+SOC single point with band energies (24 atoms, 48 k-points, with a search for the band edges): 6.5 min on 16 vCPUs (AMD EPYC)."]}}